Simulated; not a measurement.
{"formula": "BaMg2NiZn", "space_group": "P4/mmm", "property": "orbital make-up of the electronic states", "method": {"name": "r²SCAN, with Löwdin's projections of the states", "program": "our DFT code", "known_error": "In our tests on 61 crystals, our DFT code and VASP agreed within 0.05 eV on a centre and 1 point on a share nine times in ten, but another choice of orbitals often changes a share by 10 to 60% of itself, and typically moves a centre by 0.1 eV, or by 0.3 for an early metal's d and 0.7 for a metal's p."}, "notes": ["Our DFT code projects the states on free atoms' orbitals, made orthogonal by Löwdin's method, and our own script averages over energy, so counts and shares are approximate.", "A shell's centre is the mean energy of the middle 80% of its filled states, over all its element's atoms, and its marks are the means around their 10% and 90% points. Its count includes its share of the bonds, so a formally empty shell has one too.", "In our tests against measurement (in arXiv:1505.05245 and arXiv:2007.11150), r²SCAN put the d states of Zn and Cd 1.6 to 3.2 eV too high.", "Energies are from the Fermi level, and states are counted down to −12 eV, or −17 for Ba 5p and Zn 3d. A shell may have gaps between its marks, so its centre is a mean and needn't be a level. Weight in a distant band can pull a mark far out, and the centre too.", "Densities of states are of both spins, and are converged to about 5%, except beside narrow peaks and in dips. Those at the Fermi level are averaged over about 0.1 eV, so beside a steep edge they take in its tail.", "The rest of the states lies in shells that aren't named, such as most elements' outer s, or in no orbital, as between the atoms. Most metals' empty p shells aren't projected on, so their neighbours' counts and shares take in part of that weight.", "The empty d shell of Ba is projected on for the shares, and not for the counts.", "The d shell of Ba is wide enough to take in part of the neighbours' states, so its weight at the Fermi level can be too high.", "These states are calculated without spin–orbit coupling, which would split Ba 5p."], "caution": "The crystal's structure or ground state is in some doubt; see the notes after the results.", "structure": {"cell": {"a": 4.964, "c": 4.852}, "sites": [["Ba", "1a", 0, 0, 0], ["Mg", "2e", 0, 0.5, 0.5], ["Ni", "1d", 0.5, 0.5, 0.5], ["Zn", "1c", 0.5, 0.5, 0]], "relaxed_in": "r²SCAN", "starting_structure": "a calculated one from the Alexandria database"}, "values": {"filled_shells": {"Ba 5p": {"electrons_per_atom": 6.0, "centre_eV": -14.02, "lower_mark_eV": -14.1, "upper_mark_eV": -13.9}, "Ni 3d": {"electrons_per_atom": 9.2, "centre_eV": -1.7, "lower_mark_eV": -2.2, "upper_mark_eV": -1.3}, "Zn 3d": {"electrons_per_atom": 10.0, "centre_eV": -6.87, "lower_mark_eV": -7.0, "upper_mark_eV": -6.8}}, "states_at_the_fermi_level_per_eV_per_atom": 0.49, "mean_states_per_eV_per_atom_in_ranges_from_the_fermi_level": {"−1.5 to 0 eV": 0.61, "−0.3 to 0 eV": 0.58, "0 to 0.3 eV": 0.42, "0 to 1.5 eV": 0.46}, "shares_at_the_fermi_level_percent": {"Ba 5d": 49, "Ni 3d": 14, "the rest": 37}, "states_at_the_fermi_level_per_eV_per_atom_of_its_element": {"Ba 5d": 1.2, "Ni 3d": 0.35, "Zn 3d": 0.005}}, "ground_state": {"method": "r²SCAN", "program": "our DFT code", "energy_above_hull_meV_per_atom": 103, "magnetic_order": "ferromagnetic"}, "notes_on_the_results": {"notes": ["Within 1.5 eV of the Fermi level the density of states, per eV and atom and averaged over about 0.1 eV, is highest (2.44) at the lower end of that range. Within 1.5 eV of the Fermi level it is lowest (0.33) at +0.90 eV.", "The remaining notes are on the crystal's structure and ground state.", "DFT often gives a metal weak moments that the real one lacks, so this one's may not be real."]}, "run_times": {"this_property": ["Our DFT code, r²SCAN single point with density of states, 2 runs (5 atoms, 392 k-points, 2,366-point k-mesh for the density of states, spin-polarised): 21 to 24 s each on 16 vCPUs (AMD EPYC).", "Of these, the runs added for the analysis of the shells (methods run: r²SCAN) used 5.6 vCPU-minutes.", "Of these, the runs added for the analysis of the Fermi level (methods run: r²SCAN) used 6.4 vCPU-minutes.", "A calculation may also rest on runs that weren't added for it."]}}